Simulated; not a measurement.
{"formula": "CaScPt2", "space_group": "P4/mmm", "property": "electric field gradients and quadrupole couplings", "method": {"name": "r²SCAN", "program": "dft", "known_error": "These runs use's own PAW data, which differ from the ground state's."}, "notes": ["The gradients are for atoms at rest. Vzz is the tensor's principal value of largest size. A coupling is the size of eQVzz/h, for the isotope's tabulated quadrupole moment Q (Stone, IAEA, INDC(NDS)-0833, 2021).", "Spin–orbit coupling is left out, which can move the gradients at and beside Pt. In our tests it moved some heavy elements' by next to nothing, and Bi's in Bi₂Se₃ by over half.", "We haven't compared a gradient at Pt with measurement, so the known error doesn't cover it."], "caution": "Some of these results are doubtful; see the notes after them.", "values": {"sites": {"Ca": {"Vzz_1e21_V_per_m2": -1.52, "asymmetry": 0.0, "isotope": "43Ca", "quadrupole_coupling_size_MHz": 1.5, "highest_NQR_line_MHz": 0.322}, "Sc": {"Vzz_1e21_V_per_m2": 0.91, "asymmetry": 0.0, "isotope": "45Sc", "quadrupole_coupling_size_MHz": 4.86, "highest_NQR_line_MHz": 1.04}, "Pt": {"Vzz_1e21_V_per_m2": -1.97, "asymmetry": 0.0, "Vzz_axis": "along c (towards a neighbouring Pt)"}}}, "structure": {"cell": {"a": 3.325, "c": 6.985}, "sites": [["Ca", "1a", 0, 0, 0], ["Sc", "1b", 0, 0, 0.5], ["Pt", "2h", 0.5, 0.5, 0.284]], "relaxed_in": "r²SCAN", "starting_structure": "a calculated one from the Alexandria database"}, "ground_state": {"method": "r²SCAN", "program": "dft", "energy_above_hull_meV_per_atom": 0, "magnetic_order": "none"}, "notes_on_the_results": {"notes": ["By Löwdin's projections in the DFT code, Pt's d orbitals hold 9.12 electrons, and dxy + dx²−y² − (dxz + dyz)/2 − dz² is −0.01, with z along the axis of Vzz. These counts move charge from anions to cations, so they compare only between sites with like neighbours, and to about 0.03 electron. A positive imbalance makes Vzz more positive, but uneven p orbitals, which aren't counted, often outweigh it.", "The gradient at Pt is what is left of large parts that cancel.", "At Ca and Sc, a coarser mesh of k-points may change the gradient by up to a quarter, or by 0.04 × 10²¹ V/m² where it is small."]}, "run_times": {"this_property": ["r²SCAN single point with electric field gradients (4 atoms, 12,672 k-points): 79 s on 4 vCPUs (Intel Xeon).", "r²SCAN single point with electric field gradients on a coarser k-mesh as a check (4 atoms, 5,184 k-points): 71 s on 4 vCPUs (Intel Xeon).", "r²SCAN single point (4 atoms, 2,700 k-points): 18 s on 4 vCPUs (AMD EPYC).", "Together these used 11 vCPU-minutes."]}}